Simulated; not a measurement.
{"reaction": "[Ga(OEt)]2 → 2 Ga(OEt)", "what": "Splitting the dimer of ethoxogallium, in the gas", "ligands": {"OEt": "ethoxo"}, "about": "Each species is calculated as one uncharged molecule in vacuum, in its lowest form found, whatever its form in a real solid, liquid or vapour. Molecules are chosen to fill series, and some have never been made.", "series": ["Splitting the dimer of M(OEt), in the gas", "Splitting the dimer of GaZ, in the gas"], "method": {"program": "The DFT code, in Gaussian basis sets, with all electrons and scalar relativity (X2C).", "structures": "Shapes, conformers and spins were searched with the learned potential OrbMol-v2. The lowest few of each spin were then relaxed in PBE0-D3(BJ), which also gave the harmonic vibrations. That used x2c-TZVPPall on C and H, and the energies' basis on other atoms.", "energies": "Single points on those structures, each with a search for lower electronic states, in x2c-TZVPPall (quadruple zeta from K on) with added diffuse functions, and with no counterpoise correction. Open shells are unrestricted, and so is a singlet where that lowers it. Each species has the spin that is lowest in ωB97M-V, which is the main method. ωB97M(2) is a double hybrid.", "CCSD(T)": "On restricted Hartree–Fock orbitals, in x2c-TZVPPall, plus MP2's change on going to x2c-QZVPPall with added diffuse functions. Hf to Hg instead have cc-pwCVTZ-PP and cc-pwCVQZ-PP, with core potentials. The valence is correlated, with any shells just under it, and the rest is frozen. It isn't extrapolated to a complete basis.", "thermal_terms": "An ideal gas at 1 bar, of rigid rotors with PBE0-D3(BJ)'s unscaled harmonic vibrations. The entropy of modes under about 100 cm⁻¹ is damped by Grimme's formula. Only one conformer counts, so entropies and free energies of floppy molecules are rough. All the methods share these terms, and the spin–orbit shift.", "charges_and_bond_orders": "Intrinsic charges and spin populations come from the DFT code's own form of intrinsic atomic orbitals, and bond orders are Wiberg–Mayer indices in similar orbitals.", "spin_orbit_coupling": "Only degenerate radicals' first-order lowering is counted, from their PBE0 orbitals, or for a free atom from the DFT code's built-in PBE atom."}, "check_against_measurements": "This reaction counts as unchecked, as the check had too few cases like it. On 20 measured enthalpies of splitting dimers (halides of Li, Na, K, Al, Ga, In, Sn and Fe, and Al2Me6), ωB97M-V is off by a mean of 5 kJ/mol (3.1%), and passes the marks that were set beforehand.", "check_of_the_search": "Of 139 random reactions that were searched again, with 2.5 times the effort and other random starts, 0 of 263 species and 2 of 32 saddles came out over 4 kJ/mol lower. The largest fall in a barrier was 41 kJ/mol (13%). The reaction enthalpies moved by a mean of 0.1 kJ/mol (0.04%). That leaves out 1 whose repeat hadn't ended.", "products_less_reactants": {"enthalpy_at_298_K_kJ_per_mol": {"ωB97M-V": 124.2, "PBE0-D3(BJ)": 121.3, "r²SCAN-D4": 127.5, "ωB97M(2)": 125.6, "CCSD(T)": 128.5}, "agreement": "The 5 values agree on its sign. They span 7 kJ/mol, or 6% of ωB97M-V's.", "its_parts_kJ_per_mol": {"ωB97M-V electronic energy": 130.0, "spin–orbit shift": 0.0, "PBE0-D3(BJ) zero-point energy": -5.6, "heating to 298 K": -0.2}, "PBE0-D3(BJ)_entropy_at_298_K_J_per_mol_K": 186, "ωB97M-V_Gibbs_energy_at_1_bar_kJ_per_mol": {"298 K": 69, "500 K": 30, "700 K": -7}, "D3(BJ)_dispersion's_part_of_PBE0's_value_kJ_per_mol": 11.3}, "ceilings_on_the_rate": {"method": "A rough ceiling, as no path was searched: the equilibrium constant, times the rate at which the two products would rejoin if every collision of hard spheres 5 Å across did so, and at most kT/h. A barrier to rejoining, a change of spin or the need to line up makes the real rate lower, perhaps by powers of ten. It's the forward rate alone, in the high-pressure limit, so a small molecule at a reactor's pressure can be far slower, and a surface far faster. The rates aren't checked against measurements, and an error of 10 kJ/mol changes one 8-fold at 300 °C. The methods share their entropies, whose error can be tenfold too, and isn't in the spread.", "200 °C": {"log10_of_the_rate_per_s": {"ωB97M-V": 5.5, "PBE0-D3(BJ)": 5.8, "r²SCAN-D4": 5.1, "ωB97M(2)": 5.3, "CCSD(T)": 5.0}, "spread_across_methods_in_powers_of_ten": 0.8, "in_ωB97M-V": {"set_by": "the products' parting", "ΔH_kJ_per_mol": 122, "log10_of_the_prefactor_of_exp(−ΔH/RT)_per_s": 18.9}}, "300 °C": {"log10_of_the_rate_per_s": {"ωB97M-V": 7.8, "PBE0-D3(BJ)": 8.1, "r²SCAN-D4": 7.5, "ωB97M(2)": 7.7, "CCSD(T)": 7.4}, "spread_across_methods_in_powers_of_ten": 0.7, "in_ωB97M-V": {"set_by": "the products' parting", "ΔH_kJ_per_mol": 120, "log10_of_the_prefactor_of_exp(−ΔH/RT)_per_s": 18.8}}, "400 °C": {"log10_of_the_rate_per_s": {"ωB97M-V": 9.4, "PBE0-D3(BJ)": 9.7, "r²SCAN-D4": 9.2, "ωB97M(2)": 9.3, "CCSD(T)": 9.1}, "spread_across_methods_in_powers_of_ten": 0.6, "in_ωB97M-V": {"set_by": "the products' parting", "ΔH_kJ_per_mol": 118, "log10_of_the_prefactor_of_exp(−ΔH/RT)_per_s": 18.6}}}, "species": [{"species": "[Ga(OEt)]2", "name": "ethoxogallium dimer", "formula": "C4H10Ga2O2", "spin": "singlet", "starts_relaxed": {"by the learned potential": 64, "by DFT, until clearly higher": 2}, "in_PBE0-D3(BJ)": {"bonds_to_the_centre": [{"ligand": "OEt", "count": 2, "binds": "bridging", "distances_Å": {"Ga–O": [2.013, 2.014]}, "sum_of_those_bonds'_orders": 1.06, "ligand's_intrinsic_charge_e": -0.38}], "angles_degrees": {"O–Ga–O": [75]}, "distance_between_the_centres_Å": 3.2, "bond_order_between_the_centres": 0.12, "centre's_charge_e": {"intrinsic": 0.38, "Bader": 0.71}, "dipole_moment_D": 0.22, "highest_filled_level_eV": -5.77, "orbital_gap_eV": 4.95, "zero_point_energy_kJ_per_mol": 368.5, "entropy_at_298_K_J_per_mol_K": 459, "strongest_harmonic_infrared_bands_[cm⁻¹,km/mol]": [[468, 320], [1098, 211], [1128, 307], [3004, 154], [3124, 118]], "atoms_Å": "Ga 0.000 0.000 0.000; C 1.864 -0.009 -3.393; C 2.168 -0.687 -2.075; O 0.992 -1.061 -1.395; H 1.272 0.894 -3.234; H 2.787 0.272 -3.905; H 1.298 -0.675 -4.048; H 2.783 -1.579 -2.246; H 2.757 -0.017 -1.436; Ga 0.041 -2.833 -1.487; C -3.446 -1.737 -0.227; C -2.182 -2.109 0.515; O -1.026 -1.722 -0.192; H -3.477 -2.223 -1.204; H -4.330 -2.043 0.337; H -3.497 -0.657 -0.383; H -2.175 -1.636 1.505; H -2.153 -3.193 0.686"}}, {"species": "Ga(OEt)", "name": "ethoxogallium", "formula": "C2H5GaO", "spin": "singlet", "spins_tried": ["singlet", "triplet"], "starts_relaxed": {"by the learned potential": 30, "by DFT, until clearly higher": 3}, "in_PBE0-D3(BJ)": {"bonds_to_the_centre": [{"ligand": "OEt", "count": 1, "distances_Å": {"Ga–O": 1.79}, "bond_order": 1.01, "relaxed_force_constant_N_per_m": 279, "ligand's_intrinsic_charge_e": -0.42}], "centre's_charge_e": {"intrinsic": 0.42, "Bader": 0.68}, "dipole_moment_D": 0.75, "highest_filled_level_eV": -7.1, "orbital_gap_eV": 6.11, "zero_point_energy_kJ_per_mol": 181.5, "entropy_at_298_K_J_per_mol_K": 323, "strongest_harmonic_infrared_bands_[cm⁻¹,km/mol]": [[500, 72], [1186, 351], [3000, 90], [3026, 32], [3119, 73]], "atoms_Å": "Ga 0.000 0.000 0.000; C 3.413 1.209 0.004; C 2.245 2.102 -0.364; O 1.020 1.439 -0.302; H 3.473 0.356 -0.675; H 3.301 0.832 1.023; H 4.356 1.758 -0.054; H 2.389 2.496 -1.378; H 2.219 2.969 0.309"}}], "notes_on_the_results": {"remarks": ["The dimer is bridged by 2 OEt."]}, "run_times": ["search over shapes, conformers and spins, with the learned potential OrbMol-v2, 2 runs (9 to 18 atoms): 33 to 69 s each on 4 vCPUs (AMD EPYC, Intel Xeon).", "PBE0-D3(BJ) relaxations and vibrations, in the DFT code (18 atoms): 332 s on 8 vCPUs (AMD EPYC).", "single points in four functionals, with PBE0's charges and bond orders, in the DFT code (18 atoms): 152 s on 8 vCPUs (AMD EPYC).", "PBE0-D3(BJ) relaxations and vibrations, in the DFT code (9 atoms): 104 s on 4 vCPUs (AMD EPYC).", "single points in four functionals, with PBE0's charges and bond orders, in the DFT code (9 atoms): 64 s on 4 vCPUs (AMD EPYC).", "CCSD(T) in a triple-zeta basis, and MP2 in a quadruple-zeta one, in the DFT code (18 atoms): 536 s on 16 vCPUs (AMD EPYC).", "CCSD(T) in a triple-zeta basis, and MP2 in a quadruple-zeta one, in the DFT code (9 atoms): 28 s on 8 vCPUs (AMD EPYC)."]}